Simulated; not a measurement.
{"formula": "ScIn(BO3)2", "space_group": "R-3", "property": "point defect", "of": {"defect": "Mg on In's site"}, "method": {"name": "r²SCAN supercell at one k-point, searched from several starting structures in PBEsol, relaxed in VASP, given its energies by single points in our DFT code, corrected for its size, and set against HSE06's band edges", "program": "VASP 6.6.1 for the supercells' structures, with our DFT code for their energies, our DFT code for the band edges and the permittivity, and pydefect 0.10.1 for the correction", "known_error": "Twenty-four acceptors' levels were 0.26 eV from measured ones on average, and mostly too deep, and localised holes were up to 0.8 eV too deep; formation energies were 0.5 eV off for Schottky and Frenkel pairs, nearly all in halides, and a like calculation of neutral oxygen vacancies was 0.8 eV off. All those tests but the oxygen vacancies' had VASP's energies for the supercells, and not our DFT code's. The cells weren't relaxed again in our DFT code, which would usually change the energies only slightly. A capture's relaxation and emission peak are more sensitive to that."}, "notes": ["Charges from +1 to −1 were calculated, in a supercell of 80 atoms whose images lie 9.6 Å apart. There, at one mean-value k-point, away from Γ, VASP relaxed eight defect structures with PBEsol, and then, with r²SCAN, the best at each charge that the defect held. A relaxation stops, often at its first step in the second functional, once it is predicted to gain under 4 meV more in the first or 8 meV in the second, and that gain is counted. One that runs out of steps may have up to 50 meV left. The size correction (after Kumagai and Oba) uses a static permittivity of 10.4 to 10.9 by axis.", "The remaining notes are on the crystal's structure and ground state.", "The gap in r²SCAN is typically 20 to 30% too narrow, by our tests."], "caution": "Some of these results are doubtful; see the notes after them.", "values": {"host_band_gap_eV": 5.97, "stable_charges": [0, -1], "further_charges_may_be_stable": true, "transition_levels": [{"charges": "0/-1", "above_valence_band_eV": 1.19, "below_conduction_band_eV": 4.79, "kind": "hole localised at the defect"}], "formation_energy_with_fermi_level_at_valence_band_top_eV": {"0": 1.72, "-1": 2.9}, "formation_energy_with_fermi_level_in_mid_gap_eV": -0.08, "growth_for_these_energies": {"favours_the_defect": "most", "chemical_potentials_from_elements_at_0_K_eV": {"Mg": -5.23, "In": -3.31}, "in_equilibrium_with": ["O₂ gas at 1000 K and 1 bar", "solid ScBO₃ from the Materials Project", "solid Mg₂B₂O₅ from the Materials Project"]}, "unpaired_electrons": {"0": 1, "-1": 0}, "capture_of_a_carrier": {"charge_before": 0, "captures": "electron", "zero_phonon_line_eV": 4.78, "relaxation_energy_eV": 1.27, "mean_phonon_energy_meV": 90, "huang_rhys_factor": 14.0, "classical_barrier_to_nonradiative_capture_eV": 2.44, "emission_peak_if_radiative_eV": 3.52, "emission_width_at_300_K_eV": 0.82}}, "structure": {"cell": {"a": 4.804, "c": 15.387}, "sites": [["Sc", "3a", 0, 0, 0], ["In", "3b", 0, 0, 0.5], ["B", "6c", 0, 0, 0.2503], ["O", "18f", 0.0084, 0.2907, 0.7493]], "relaxed_in": "r²SCAN", "starting_structure": "a calculated one, made by putting other elements into a structure from the Materials Project or the Crystallography Open Database and relaxing it with the learned potential PET-OMat"}, "ground_state": {"method": "r²SCAN", "program": "our DFT code", "energy_above_hull_meV_per_atom": 0, "magnetic_order": "none"}, "notes_on_the_results": {"notes": ["Aligned by the mean electrostatic potential, HSE06's valence-band top lies 0.82 eV below r²SCAN's, and its conduction-band bottom 0.31 eV above r²SCAN's, whose gap is 4.85 eV with the supercell's settings. Unless it is said below, a deep level stays put while those edges move, so its depth changes by that edge's shift.", "The formation energies and levels are from single points in our DFT code with r²SCAN, at the same k-point, on the structures that VASP relaxed: the perfect cell's and the defect's at a charge of −1, and also as the trapped hole distorts it. The elements' energies are our DFT code's too, as the chemical potentials are. The structures, the spins, the orbitals that decide which states count and the relaxation that follows a capture are VASP's. So are r²SCAN's own gap and band edges above, and the energy by which the perfect crystal traps a carrier, which therefore compares only roughly with the energies here.", "At the level (0/−1) the hole is localised on a single O (one with 1 B, 1 Mg and 1 Sc neighbours). Its energy is taken from the orbital that it empties, in the distorted cell with that orbital filled, since r²SCAN would spread it out, and moves with the valence-band top from r²SCAN to HSE06. It isn't known whether the defect can turn positive, since no starting structure put a second hole into the first one's distortion.", "At a charge of −1, it has 6 O at 2.14 Å, where In had 6 O at 2.18 Å. At a charge of 0 the defect has the localised hole. 73% of its orbital is on one O, with 6% on another O nearby. The first O's bond to B, of 1.36 Å, lengthens by 0.05 Å, its bond to Sc, of 2.09 Å, lengthens by 0.28 Å, and its bond to Mg, of 2.14 Å, lengthens by 0.12 Å.", "At a charge of 0 the defect can capture an electron from the conduction-band bottom, which frees 4.78 eV. The atoms then move, by 2.1 amu^½ Å in mass-weighted distance, and give 1.27 eV to phonons, so the emission peaks at 3.52 eV. Of that relaxation, 0.39 eV is the correction for the cell's size, mostly for the ions' polarisation beyond it. The motion and its forces are only those within the cell. By the forces that set off that motion, the phonons' mean energy is 90 meV, and so the Huang–Rhys factor is 14. That makes the band 0.80 eV wide at half its height in the cold, and 0.82 eV at 300 K. The two states' parabolas cross 2.4 eV up, which is the classical barrier to capture without light. Any error in HSE06's gap passes into these energies. Stiff modes rule the phonons' mean energy, so the Huang–Rhys factor is a lower bound. The electron is taken from its band's edge, though by this method it first traps itself in this crystal, by 0.59 eV, which would lower the zero-phonon line by as much. In our tests in GaN, this method's emission peaks were 0.15 to 0.9 eV too low.", "By this method a hole also traps itself in the perfect crystal, by 0.54 eV, so no more than the rest of its depth binds it to the defect.", "O₂ is taken as no richer than at 1000 K and 1 bar, and all else is at 0 K. With the Fermi level less than 3.07 eV below the conduction-band bottom its energy is below zero, so it would form until it had pushed the Fermi level back.", "Only the nearest neighbours are listed, so longer bonds may be left out. HSE06 often makes so wide a gap too narrow, by a few tenths of an eV or, in the widest, by over 2 eV, so levels may lie further from one edge or both than is given, and one just inside the true gap may be missed. The edges' error also passes into the formation energies of charged states, and of those with a shallow or localised carrier."]}, "run_times": {"this_property": ["Our DFT code, r²SCAN single point (10 atoms, 100 k-points): 7 s on 4 vCPUs (Intel Xeon Platinum 8488C).", "Our DFT code, HSE06 single point with band energies (10 atoms, 4×4×4 k-mesh, bands at 1 k-point): 16 s on 16 vCPUs (AMD EPYC).", "Our DFT code, r²SCAN single point with band energies (10 atoms, 196 k-points, bands at 4 k-points): 6 s on 4 vCPUs (Intel Xeon).", "Our DFT code, r²SCAN DFPT Γ-point phonons, permittivity and Born charges with their ground state (10 atoms, 100 k-points, further k-points of its own for the field's response): 15 s on 16 vCPUs (AMD EPYC).", "pydefect, finite-size charge corrections, 12 runs: 2 to 4 s each on 4 vCPUs, summing to 35 s.", "Our DFT code, r²SCAN single point, 3 runs (80 atoms, 1 k-point): from 21 s (charged cell) to 29 s on 4 vCPUs (Intel Xeon), summing to 71 s.", "Our DFT code, r²SCAN single point with band energies (10 atoms, 196 k-points, bands at 18 k-points): 11 s on 4 vCPUs (Intel Xeon).", "Its runs, timed or not, include those on the perfect crystal, and any on an element, but not those behind its hull of competing phases."]}}